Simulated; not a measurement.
{"formula": "Ga7AlSb8", "space_group": "F-43m", "property": "point defect", "of": {"defect": "Mg on Al's site"}, "method": {"name": "DD-RSH-CAM supercell at one k-point, with the atoms relaxed from where r²SCAN+rVV10 left them after a search in PBEsol, and corrected for its size, with r²SCAN+rVV10's changes of energy in a larger supercell of 128 atoms", "program": "VASP 6.6.1, with our DFT code for the band gap and the permittivities, and pydefect 0.10.1 for the correction", "known_error": "Four deep acceptors' levels were 0.4 to 1.2 eV deeper than measured; those tests had no larger supercell and no relaxation in the hybrid."}, "notes": ["Charges from +1 to −1 were calculated, in a supercell of 64 atoms whose images lie 12.2 Å apart. There, at one mean-value k-point, away from Γ, VASP relaxed eight defect structures with PBEsol, and then, with r²SCAN+rVV10, the best at each charge that the defect held. A relaxation stops, often at its first step in the second functional, once it is predicted to gain under 4 meV more in the first or 8 meV in the second, and that gain is counted. One that runs out of steps may have up to 50 meV left. The size correction (after Kumagai and Oba) uses a static permittivity of 15.6.", "Only the nearest neighbours are listed, so longer bonds may be left out.", "A shallow level's depth isn't the hybrid's own, since the model takes its mass and permittivity from the study in r²SCAN.", "The remaining notes are on the crystal's structure and ground state.", "Without spin–orbit coupling, a narrow gap in r²SCAN+rVV10 of a compound of Sb, Te, Hg or Tl can be too wide as well as too narrow.", "With spin–orbit coupling a gap in r²SCAN+rVV10 is usually too narrow, so it needn't be nearer the real one than the gap without."], "caution": "Some of these results are doubtful; see the notes after them.", "structure": {"cell": {"a": 12.222}, "sites": [["Ga", "4a", 0, 0, 0], ["Ga", "24g", 0.0002, 0.25, 0.25], ["Al", "4b", 0.5, 0.5, 0.5], ["Sb", "16e", 0.3746, 0.3746, 0.3746], ["Sb", "16e", 0.875, 0.875, 0.875]], "relaxed_in": "r²SCAN+rVV10", "starting_structure": "an ordered model of a disordered alloy, made by putting other elements into a structure from the Materials Project or the Crystallography Open Database and relaxing it with the learned potential PET-OMat"}, "values": {"host_band_gap_eV": 1.03, "stable_charges": [0, -1], "transition_levels": [{"charges": "0/-1", "above_valence_band_eV": 0.02, "below_conduction_band_eV": 1.01, "kind": "shallow acceptor"}]}, "ground_state": {"method": "r²SCAN+rVV10", "program": "our DFT code", "energy_above_hull_meV_per_atom": 1, "magnetic_order": "none"}, "notes_on_the_results": {"notes": ["VASP then relaxed the perfect cell and two of the defect's structures in DD-RSH-CAM, on the same lattice but without dispersion forces. The perfect cell's atoms moved by up to 0.02 Å, which gained 0.01 eV, and the defect's structures were given the same moves beforehand. The valence-band top is the perfect cell's highest level, moved by r²SCAN's step from its k-point to the true top, and the gap of 1.0 eV is DD-RSH-CAM's by our DFT code. These values leave out spin–orbit coupling, which narrows the ground state's gap by 0.21 eV. DD-RSH-CAM's share of exact exchange falls from 100% at short range to 7% at long range, which is the inverse of the crystal's electronic permittivity, and is half way between at 0.4 Å.", "With r²SCAN+rVV10, VASP also relaxed the states that are stable or nearly so in a larger supercell, of 128 atoms whose images lie 17.3 Å apart, and corrected them likewise. That changed their energies by +0.03 eV at −1. DD-RSH-CAM wasn't run in that cell, and its energies at those charges are given the same changes.", "As the Fermi level rises through the gap, the defect's charge goes from 0 to −1. (0/−1) is shallow: no deeper state of its hole was found, and a hydrogen-like model with a calculated band mass of 0.34 free-electron masses binds it by roughly 0.019 eV. No positive state was found to be stable in the gap.", "Counting from the valence-band top, the study from r²SCAN+rVV10's energies, in HSE06's gap of 0.9 eV, has (0/−1) shallow, about 0.019 eV from the valence-band top by a hydrogen-like model.", "At a charge of −1, it has 4 Sb at 2.72 Å, where Al had 4 Sb at 2.64 Å.", "In DD-RSH-CAM some of the charge is in a band at a charge of 0, so that state is left out.", "The defect's own relaxation in DD-RSH-CAM gained 0.01 eV at −1.", "These further numbers aren't settled. A state at a charge of 0 isn't counted, since some of the charge is in a band. If it is counted, then by DD-RSH-CAM's own states, at 0 and −1, (0/−1) lies 0.07 eV above the valence-band top. The energy of so spread a hole depends on the cell. At its one k-point, the perfect crystal's highest filled level lies 0.22 eV below the valence-band top, and the hole gains up to 0.11 eV by exchange with itself."]}, "run_times": {"this_property": ["Our DFT code, r²SCAN DFPT permittivity and Born charges with their ground state (16 atoms, 5×5×5 k-mesh, further k-points of its own for the field's response): 93 s on 16 vCPUs (AMD EPYC).", "Our DFT code, RPA@r²SCAN dielectric matrix at one q-point with its ground state (16 atoms, 1 k-point, 1,904 empty bands, 150 eV screening cutoff): 34 s on 16 vCPUs (AMD EPYC).", "Our DFT code, DD-RSH-CAM single point (16 atoms, 4×4×4 k-mesh): 86 s on 16 vCPUs (AMD EPYC).", "Our DFT code, DD-RSH-CAM's screened stand-in single point with band energies (16 atoms, 4×4×4 k-mesh, bands at 1 k-point): 2.6 min on 16 vCPUs (Intel Xeon).", "Our DFT code, r²SCAN single point, 2 runs (16 atoms): 11 s (3×3×3 k-mesh) and 19 s (5×5×5 k-mesh) on 4 vCPUs (AMD EPYC).", "Our DFT code, r²SCAN single point with band energies (16 atoms, 4×4×4 k-mesh, bands at 32 k-points): 13 s on 16 vCPUs (AMD EPYC).", "Our DFT code, r²SCAN single point with band energies, 3 runs (16 atoms, 4×4×4 k-mesh): from 15 s (bands at 4 k-points) to 25 s (bands at 11 k-points) on 4 vCPUs (AMD EPYC), summing to 61 s.", "Our DFT code, HSE06 single point with band energies (16 atoms, 4×4×4 k-mesh, bands at 1 k-point): 1.8 min on 16 vCPUs (AMD EPYC).", "Our DFT code, r²SCAN DFPT Γ-point phonons, permittivity and Born charges with their ground state (16 atoms, 5×5×5 k-mesh, further k-points of its own for the field's response): 2.7 min on 16 vCPUs (AMD EPYC).", "pydefect, finite-size charge corrections, 9 runs: 2 to 3 s each on 4 vCPUs (Intel Xeon), summing to 25 s.", "Its runs, timed or not, include those on the perfect crystal, and the semilocal search for the defect's structures."]}}